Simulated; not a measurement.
{"formula": "TiCo3Ga2", "space_group": "P4/mmm", "property": "plasma frequency and Fermi velocity", "method": {"name": "r²SCAN", "program": "The DFT code and BoltzTraP2 26.3.1", "known_error": "In our tests on 28 metals, its plasma frequencies missed the measured ones by 13% in the median and were mostly too high, most of all in the magnets Fe and FeSn, at 1.7 and 2.6 times the measured."}, "notes": ["BoltzTraP2 interpolated the bands from 366 irreducible k-points. The sums over the Fermi surface are at 300 K, without spin–orbit coupling. The plasma frequency is Drude's, unscreened. All electrons are taken to have one mean free path λ, which isn't calculated. Correlations that make electrons heavier are left out.", "These are the figures of the magnetic order that is given, and can change much with that order.", "The remaining notes are on the crystal's structure and ground state.", "r²SCAN puts the magnetic metals Cr, Fe and Co too low in energy beside many of their compounds, so one that has been made can seem unstable, most of all where that element is among its competing phases.", "r²SCAN can give a metal moments that are too large, or that the real one lacks, and can choose the wrong order."], "caution": "The crystal's structure or ground state is in some doubt; see the notes after the results.", "structure": {"cell": {"a": 2.963, "c": 8.352}, "sites": [["Ti", "1a", 0, 0, 0], ["Co", "1d", 0.5, 0.5, 0.5], ["Co", "2h", 0.5, 0.5, 0.1675], ["Ga", "2g", 0, 0, 0.3364]], "relaxed_in": "r²SCAN", "starting_structure": "a calculated one from the Alexandria database"}, "values": {"plasma_frequency_eV": 3.69, "rms_fermi_velocity_1e5_m_per_s": 4.76, "resistivity_times_mean_free_path_1e-16_ohm_m2": 17.8, "lowest_plasma_frequency_eV": 1.18, "highest_plasma_frequency_eV": 4.45, "resistivity_times_mean_free_path_along_best_axis_1e-16_ohm_m2": 12.4, "resistivity_times_mean_free_path_along_worst_axis_1e-16_ohm_m2": 134}, "ground_state": {"method": "r²SCAN", "program": "dft", "energy_above_hull_meV_per_atom": 98, "magnetic_order": "antiferromagnetic"}, "notes_on_the_results": {"notes": ["The plasma frequency is 4.45 eV in the ab plane and 1.18 along c, with a root mean square of 3.69. On their own k-mesh, these sums have 0.28 states per eV and atom at the Fermi level.", "The resistivity times λ is 12.4 × 10⁻¹⁶ Ω m² in the ab plane and 134 along c, with a harmonic mean of 17.8.", "The remaining notes are on the crystal's structure and ground state.", "Another structure of this formula, one from Alexandria in space group P-3m1, lies 73 meV per atom below the crystal."]}, "run_times": {"this_property": ["r²SCAN single point with band energies, 5 runs (12 atoms, 576 k-points, spin-polarised): from 27 s (bands at 63 k-points) to 62 s (bands at 366 k-points) on 16 vCPUs (Intel Xeon), summing to 4.1 min.", "BoltzTraP2, band interpolation and Boltzmann transport, 3 runs (12 atoms, 16 bands): from 6 s (63 irreducible k-points) to 8 s (366 irreducible k-points) on 4 vCPUs (Intel Xeon), summing to 21 s.", "Together these used 67 vCPU-minutes."]}}